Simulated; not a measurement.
{"formula": "LuAg2", "space_group": "I4/mmm", "property": "relaxed structure and ground state", "method": {"name": "SCAN", "program": "VASP 6.6.1", "in_general": "The crystal is relaxed with density functional theory in VASP, a plane-wave PAW code, using SCAN, a meta-GGA functional, with spin. DFT starts from a learned potential's guess (PET-MAD or PET-OMat) where that lies near the starting structure, and from the starting structure too where the guess goes far. A few collinear magnetic orders are tried wherever a moment survives, and the relaxation keeps the starting symmetry unless such an order lowers it. All this is at 0 K, for perfectly ordered crystals, without zero-point energy, spin–orbit coupling, a Hubbard U or long-range dispersion forces. VASP gives the energies, forces and stresses, and our own optimiser moves the atoms and the cell, with the stress corrected for the finite cutoff."}, "structure": {"cell": {"a": 3.611, "c": 9.036}, "sites": [["Lu", "2a", 0, 0, 0], ["Ag", "4e", 0, 0, 0.3316]], "relaxed_in": "SCAN", "starting_structure": "a calculated one from the Materials Project", "before_relaxation": {"space_group": "I4/mmm", "cell": {"a": 3.638, "c": 9.055}, "sites": [["Lu", "2a", 0, 0, 0], ["Ag", "4e", 0, 0, 0.3316]]}}, "values": {"volume_Å3_per_atom": 19.64, "density_g_per_cm3": 11.01, "formation_energy_eV_per_atom": -0.357, "band_gap_eV": 0.0, "magnetic_order": "none"}, "notes_on_the_results": {"notes": ["Relaxed LuAg₂: space group I4/mmm, 3 atoms in the primitive cell, 19.64 Å³ per atom, 11.01 g/cm³", "Neighbours: Lu has 10 Ag (8 at 2.97 and 2 at 3.00 Å) and 4 Lu at 3.61 Å. Ag has 5 Ag (4 at 2.95 and 1 at 3.04 Å) and 5 Lu (4 at 2.97 and 1 at 3.00 Å).", "Formation energy: −0.357 eV per atom, from hcp Lu (space group P6_3/mmc, ferromagnetic in SCAN, unlike the real metal) and fcc Ag (space group Fm-3m).", "Magnetism: no moments. No lower state came from starting with parallel spins.", "Band gap (SCAN): none, so it is a metal. The density of states at the Fermi level, averaged over about 0.1 eV, is 0.32 per eV per atom."]}, "run_times": {"this_calculation": ["VASP, SCAN single point, 3 runs (3 atoms, light settings): from 64 s (75 k-points, spin-polarised) to 2.1 min (400 k-points, spin-polarised) on 4 vCPUs (AMD EPYC), summing to 4.5 min.", "The learned potential PET-OMat, finite-difference Hessian to precondition DFT's relaxation, 2 runs (3 atoms): 9 to 10 s each on 4 vCPUs (AMD EPYC).", "VASP, SCAN relaxation, 2 runs (3 atoms, 3 steps): 4.2 min (400 k-points) and 10 min (1,944 k-points) on 16 vCPUs (AMD EPYC).", "VASP, SCAN single point with band energies (3 atoms, 864 k-points, bands at 184 k-points): 2.8 min on 16 vCPUs (AMD EPYC).", "Together these used 4.8 vCPU-hours."]}}